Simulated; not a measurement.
{"formula": "Cu2MgSnS4", "space_group": "I-42m", "property": "point defect", "of": {"defect": "Al on Sn's site"}, "method": {"name": "HSE06 supercell at one k-point, with the atoms held where r²SCAN left them after a search in PBEsol, and corrected for its size", "program": "VASP 6.6.1, with our DFT code for the band gap and the permittivities, and pydefect 0.10.1 for the correction"}, "notes": ["Charges from +1 to −1 were calculated, in a supercell of 48 atoms whose images lie 10.3 Å apart. There, at one mean-value k-point, away from Γ, VASP relaxed eight defect structures with PBEsol, and then, with r²SCAN, the best at each charge that the defect held. A relaxation stops, often at its first step in the second functional, once it is predicted to gain under 4 meV more in the first or 8 meV in the second, and that gain is counted. One that runs out of steps may have up to 50 meV left. The size correction (after Kumagai and Oba) uses a static permittivity of 9.9 to 10.2 by axis.", "Only the nearest neighbours are listed, so longer bonds may be left out.", "The remaining notes are on the crystal's structure and ground state.", "r²SCAN puts Cu's and Ag's filled d levels too high, so such a compound's gap is typically 0.6 to 1.1 eV too narrow, and can close."], "caution": "Some of these results are doubtful; see the notes after them.", "structure": {"cell": {"a": 5.523, "c": 10.813}, "sites": [["Cu", "4d", 0, 0.5, 0.25], ["Mg", "2a", 0, 0, 0], ["Sn", "2b", 0, 0, 0.5], ["S", "8i", 0.2484, 0.2484, 0.3641]], "relaxed_in": "r²SCAN", "starting_structure": "a calculated one, made by putting other elements into a structure from the Materials Project or the Crystallography Open Database and relaxing it with the learned potential PET-OMat"}, "values": {"host_band_gap_eV": 1.48, "stable_charges": [0, -1], "transition_levels": [{"charges": "0/-1", "above_valence_band_eV": null, "below_conduction_band_eV": null}]}, "ground_state": {"method": "r²SCAN", "program": "our DFT code", "energy_above_hull_meV_per_atom": 19, "magnetic_order": "none"}, "notes_on_the_results": {"notes": ["VASP then ran HSE06 on two of the defect's structures and on the perfect cell, with the atoms held. Those are the states that were stable in r²SCAN or might become so, and the hybrid hasn't tested any other charge. The valence-band top is the perfect cell's highest level, moved by r²SCAN's step from its k-point to the true top, and the gap of 1.5 eV is HSE06's by our DFT code. These values leave out spin–orbit coupling, which narrows the ground state's gap by 0.03 eV.", "A carrier is widely spread in the hybrid. In so small a cell its exchange with itself and the size correction then make its level too deep, so that isn't settled. In our tests such acceptors came out 0.15 to 0.35 eV deeper than measured.", "As the Fermi level rises through the gap, the defect's charge goes from 0 to −1. (0/−1) isn't settled, and came out 0.29 eV above the valence-band top and 1.18 eV below the conduction-band bottom. No positive state was found to be stable in the gap.", "Counting from the valence-band top, the study from r²SCAN's energies, in the same gap, has (0/−1) shallow, about 0.11 eV from the valence-band top by a hydrogen-like model.", "At a charge of −1, it has 4 S at 2.26 Å, where Sn had 4 S at 2.43 Å. At a charge of 0, with one unpaired electron, it has 4 S at 2.27 Å, where Sn had 4 S at 2.43 Å.", "At a charge of 0 a carrier has a wide orbital, which in so small a cell gains up to 0.13 eV too much by exchange with itself, so it may be bound that much less."], "on_the_method": {"known_error": "Only two deep acceptors' levels were checked, which were 0.06 and 0.13 eV deeper than measured."}}, "run_times": {"this_property": ["Our DFT code, HSE06 single point with band energies (8 atoms, 5×5×5 k-mesh, bands at 1 k-point): 47 s on 16 vCPUs (AMD EPYC).", "Our DFT code, r²SCAN single point with band energies (8 atoms, 147 k-points, bands at 4 k-points): 9 s on 4 vCPUs (AMD EPYC).", "Our DFT code, r²SCAN DFPT Γ-point phonons, permittivity and Born charges with their ground state (8 atoms, 245 k-points, 980-point k-mesh for the density and further k-points of its own for the field's response): 80 s on 16 vCPUs (AMD EPYC).", "pydefect, finite-size charge corrections, 9 runs: 1 to 3 s each on 4 vCPUs, summing to 17 s.", "Its runs, timed or not, include those on the perfect crystal, and the semilocal search for the defect's structures."]}}